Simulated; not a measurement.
{"formula": "Nb2Ru3Ga", "space_group": "P4/mmm", "property": "optical response and colour of a metal", "method": {"name": "r²SCAN", "program": "dft", "known_error": "In our tests on 21 metals, its reflectance near 633 nm missed the measured one by 4 percentage points in the median, but by 19 to 28 in copper, TiN and AuAl₂, and in an earlier test by 38 in VN."}, "notes": ["The spectrum is that of independent particles, without local fields or spin–orbit coupling. The free electrons' damping isn't calculated, but taken as 0.1 eV. The transitions between bands are smeared by 0.1 eV, and their lifetimes, which would smooth peaks and dips, are left out.", "A reflectance is a flat surface's at normal incidence, and the colour is that of its mirror reflection in daylight. They and ε are means over polarisations. The film is free-standing and has that mean ε, and the sunlight is AM1.5G. The sphere is far smaller than the wavelength, and a value for a range is a mean over photon energy.", "These are the figures of the magnetic order that is given, and can change much with that order. The plasma energy and colour can be far off if the moments are false.", "The lowest plasmon is taken as the first energy at which ε₁ rises through zero with an ε₂ under 2, or under 5 if that zero is sharp. The strongest peak of energy loss can lie far higher. Over 8 eV ε₁ often grazes zero, so the plasmon can be many eV wide, and another zero could have counted. Its energy hasn't been tested against measurement."], "caution": "The crystal's structure or ground state is in some doubt; see the notes after the results.", "structure": {"cell": {"a": 3.13, "c": 9.204}, "sites": [["Nb", "2g", 0, 0, 0.1746], ["Ru", "1c", 0.5, 0.5, 0], ["Ru", "2h", 0.5, 0.5, 0.34], ["Ga", "1b", 0, 0, 0.5]], "relaxed_in": "r²SCAN", "starting_structure": "a calculated one from the Alexandria database"}, "values": {"unscreened_plasma_energy_of_free_electrons_eV": 3.96, "least_unscreened_plasma_energy_over_polarisations_eV": 1.44, "polarisation_of_plasmon_and_onset": "across c", "lowest_plasmon_eV": 16.18, "interband_onset_eV": null, "reflectance_percent": {"450 nm": 56, "550 nm": 56, "633 nm": 55, "650 nm": 55}, "permittivity_at_633_nm": {"ε1": 16, "ε2": 30}, "interband_ε2": {"0.5 eV": 43, "0.75 eV": 33, "1 eV": 29, "1.25 eV": 25, "1.5 eV": 26, "2 eV": 30, "3 eV": 30, "5 eV": 15}, "colour_CIELAB": {"L*": 80, "a*": 0, "b*": 0, "C*": 0}, "sunlight_absorbed_by_an_opaque_piece_percent": 43, "daylight_through_a_10_nm_film_percent": 14, "width_of_hyperbolic_range_eV": 0.15, "absorption_of_a_small_sphere_in_water_um2_per_um3": {"400 to 700 nm": 7.3, "700 to 1350 nm": 4.0}, "mean_interband_ε2_from_800_to_2500_nm": 29}, "ground_state": {"method": "r²SCAN", "program": "dft", "energy_above_hull_meV_per_atom": 100, "magnetic_order": "ferromagnetic", "kind_of_order_is_decided_in_this_method": false}, "notes_on_the_results": {"notes": ["The free electrons' plasma energy is 3.96 eV (4.7 across c and 1.4 along c). The plasmon is given for light polarised across c, where the crystal conducts best. That polarisation's ε₁ first rises through zero at 1.09 eV, but with an ε₂ of 20 that is too damped to count as a plasmon. The lowest zero that is sharp, or has little loss, is the plasmon at 16.18 eV.", "Up to 8 eV, the mean ε₂ of the transitions between bands has a local peak of 31 at 2.1 eV. For light polarised across c, the ε₂ of the transitions between bands is already over 1 at 0.3 eV, the lowest energy that is looked at, so no onset is given. A clear window, in which it stays under 1 just above the plasmon, is looked for only where the plasmon lies under 5 eV.", "The absorption of a small sphere of it in water has no strong, clear peak between 0.5 and 5 eV, but rises to 35 μm² per μm³ by 5 eV. The sphere's plasmon needs ε₁ near −3.5 and a small ε₂.", "From 0.43 eV to 0.58 eV the crystal is hyperbolic: ε₁ is negative for one polarisation and positive for another, and in both larger in size than ε₂. The loss matters least at 0.48 eV, where ε is −85 + 72i across c and 38 + 32i along c. Its lower end is set by the positive ε₁, and just beyond it ε is 35 + 36i along c. Its upper end is set by the negative ε₁, and just beyond it ε is −51 + 51i across c.", "The remaining notes are on the crystal's structure and ground state.", "The magnetic order is undecided, since the lowest states are too close to rank with confidence. DFT often gives a metal weak moments that the real one lacks, so this one's may not be real."]}, "run_times": {"this_property": ["r²SCAN single point with independent-particle optics (6 atoms, 968 k-points, 484-point k-mesh for the optics, 99 bands, k·p interpolation between the k-points, spin-polarised): 2.8 min on 4 vCPUs (Intel Xeon)."]}}